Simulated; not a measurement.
{"formula": "MnTe2", "space_group": "Pa-3", "property": "relaxed structure and ground state", "method": {"name": "OFR2", "program": "VASP 6.6.1", "in_general": "The crystal is relaxed with density functional theory in VASP, a plane-wave PAW code, using OFR2, a meta-GGA functional that takes the density's Laplacian in place of the orbitals' kinetic energy, with spin. DFT starts from a learned potential's guess (PET-MAD or PET-OMat) where that lies near the starting structure, and from the starting structure too where the guess goes far. A few collinear magnetic orders are tried wherever a moment survives, and the relaxation keeps the starting symmetry unless such an order lowers it. All this is at 0 K, for perfectly ordered crystals, without zero-point energy, spin–orbit coupling, a Hubbard U or long-range dispersion forces. VASP gives the energies, forces and stresses, and our own optimiser moves the atoms and the cell, with the stress corrected for the finite cutoff. In our tests 14 of 17 magnets with up to four atoms gave a result, for 4 to 38 core-hours each, and most larger ones hadn't after three hours on 16 CPUs. Its stress missed its energy's slope by enough to move the volumes of elemental H, Mn and Fe by 4 to 5%, and its forces on Zr were noisy by up to 0.08 eV/Å. Two elements that it doesn't take here converged in it to energies that seem too low by over 0.1 eV per atom, and a compound could do the same.", "caveats": ["The ground state's runs didn't search the filling of the open d or f shell, so a state of lower energy, perhaps with a gap, may have been missed.", "In our tests this functional took one or more elements, which it isn't run on, to energies that seem too low by over 0.1 eV per atom. A compound could do the same."]}, "caution": "Some of these results are doubtful; see the notes after them.", "values": {"volume_Å3_per_atom": 24.24, "density_g_per_cm3": 7.08, "formation_energy_eV_per_atom": -0.206, "band_gap_eV": 0.0, "magnetic_order": "ferromagnetic", "net_spin_moment_μB_per_formula_unit": 3.24, "largest_atomic_spin_moment_μB": 3.56}, "structure": {"cell": {"a": 6.626}, "sites": [["Mn", "4a", 0, 0, 0], ["Te", "8c", 0.3643, 0.3643, 0.3643]], "relaxed_in": "OFR2", "starting_structure": "a measured one from the Crystallography Open Database", "before_relaxation": {"space_group": "Pa-3", "cell": {"a": 6.943}, "sites": [["Mn", "4a", 0, 0, 0], ["Te", "8c", 0.386, 0.386, 0.386]]}}, "measured": ["Measured at an unlisted temperature: a = 6.943 Å (Elliott, Journal of the American Chemical Society, 1937; COD 1011352). Cells that old were often given in kX units, and so may be 0.2% too short. The relaxed volume is 13.1% smaller. In the measured cell, the relaxed fractional coordinates put every atom within 0.27 Å of its measured place. One Te atom's nearest neighbours in the measured crystal include Te at 2.74 Å, and in the relaxed one those two lie 3.11 Å apart."], "notes_on_the_results": {"notes": ["Relaxed MnTe₂: space group Pa-3, 12 atoms in the primitive cell, 24.24 Å³ per atom, 7.08 g/cm³", "Neighbours: Mn has 6 Te at 2.73 Å [MnTe₆ octahedron, angles 84 to 96°]. Te has 3 Mn at 2.73 Å and 1 Te at 3.11 Å.", "This relaxation began from a learned potential's guess, far from the starting structure, from which the calculation couldn't be completed.", "Formation energy: −0.206 eV per atom, from antiferromagnetic γ-Mn (space group I4/mmm, not its usual form) and trigonal Te (space group P3_121).", "Magnetism: undecided, since the lowest states are too close to rank with confidence. One has opposed spins and no net moment, and the results here are for another, which is ferromagnetic, with a net moment of 3.24 μB per formula unit (μ₀M = 0.519 T). The moments within atomic spheres, whose radii are about 0.4 of each atom's shortest bond and so grow with it, are Mn 3.56, Te −0.15 μB.", "This is the lowest state found from 18 collinear starts. On one structure close to the final one, rougher runs with fewer k-points give the states these energies in meV per Mn, by the share of Mn–Mn pairs that are opposed: parallel, 0; 2/3 at 4.69 Å and 1/3 at 6.63 Å, +13.8; 2/3 at 4.69 Å and none at 6.63 Å, +23; 1/3 at 4.69 Å and 1/3 at 6.63 Å, +50. With the full k-points, the best other state lies 0.1 meV per Mn higher. The list leaves out further states, from +56 up.", "Band gap (OFR2): none, so it is a metal. The density of states at the Fermi level, averaged over about 0.1 eV, is 0.52 per eV per atom. Its spin polarisation is 27%, in favour of the majority spin."]}, "run_times": {"this_calculation": ["VASP, OFR2 single point, 10 runs (12 atoms, light settings): from 2.0 min (5×5×5 k-mesh) to 9.2 min (3×3×3 k-mesh, spin-polarised) on 4 vCPUs (Intel Xeon), summing to 57 min.", "VASP, OFR2 single point, 20 runs (spin-polarised): from 4.6 min (12 atoms, 5×5×5 k-mesh, light settings) to 2.2 h (24 atoms, 128 k-points) on 16 vCPUs, summing to 11 h.", "The learned potential PET-OMat, finite-difference Hessian to precondition DFT's relaxation, 7 runs: from 7 s (12 atoms) to 10 s (24 atoms) on 4 vCPUs (AMD EPYC), summing to 61 s.", "VASP, OFR2 relaxation, 2 runs (12 atoms, 5×5×5 k-mesh, spin-polarised): 63 min (5 steps) and 81 min (6 steps) on 16 vCPUs (Intel Xeon).", "VASP, OFR2 relaxation, with its SCF unconverged, 2 runs (12 atoms, 3×3×3 k-mesh, spin-polarised): 48 to 74 min each on 16 vCPUs.", "VASP, OFR2 relaxation, with its SCF unconverged, 6 runs (spin-polarised): from 65 min (12 atoms, 5×5×5 k-mesh) to 7.6 h (24 atoms, 48 k-points) on 32 vCPUs, summing to 20 h.", "VASP, check of an input that wasn't run, unfinished: 2 s on 16 vCPUs (Intel Xeon).", "VASP, check of an input that wasn't run, unfinished, 3 runs: 2 s each on 32 vCPUs (AMD EPYC), summing to 6 s.", "VASP, OFR2 relaxation, unfinished (24 atoms, 48 k-points, spin-polarised): 10 h on 32 vCPUs (AMD EPYC).", "VASP, OFR2 single point with band energies (12 atoms, 250 k-points, bands at 35 k-points, spin-polarised): 13 min on 16 vCPUs (AMD EPYC).", "Together these used 1201 vCPU-hours."]}}